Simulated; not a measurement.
{"fragment": "SiH2F2", "formula": "SiH2F2", "face": "NiSi₂(111)", "about": "Part of a network of reactions for the thermal atomic layer deposition of NiSi2 on itself. The slab was cut from the crystal at rev-vdW-DF2's lattice (a = 5.437 Å), and is 10.9 Å thick, with its lowest 50% of atoms held and Si outermost. In rev-vdW-DF2 it had the lowest surface energy of 18 endings of 9 low-index faces that aren't polar, each in its smallest cell, at chemical potentials midway between those of the film's equilibria with its two neighbouring solids. In rev-vdW-DF2's tests of this slab with Cl, CO and an adatom, a finer k-mesh than the energies' moved an energy of adsorption by up to 0.02 eV (2.5%), a wider cell (where the site was the same) by 0.009 eV (1.1%), and more held layers by 0.01 eV (1.2%), where the percentages are of those energies' mean size.", "method": "Plane-wave PAW DFT. rev-vdW-DF2 made the structures and vibrations, from starts that learned potentials proposed, and r²SCAN+rVV10, optB88-vdW and RPBE are single points on those structures. optB88-vdW is close kin to rev-vdW-DF2, so their agreement shows little, and RPBE has no dispersion, so it binds large fragments too weakly. A star marks what is adsorbed. Each fragment is alone in its cell on a clean face, where a film that grows is crowded and rough. Energies are electronic, with no zero-point energy unless they say so. The slab is Ni36Si72, with its lowest 54 atoms held, in a cell of 1.15 nm² by 30 Å, with a dipole correction. Its k-mesh is 2×2 shifted for structures and 3×3 shifted for energies, which are extrapolated from a Gaussian smearing of 0.2 eV. Each energy had a search for lower electronic states. rev-vdW-DF2's also tested for a magnet, and the other methods have spin only where it found one. Free molecules and solids were relaxed in rev-vdW-DF2 too, in cells and meshes of their own, and each method has one cutoff for them and the slab. Atoms count as bonded within 1.22 times the sum of their covalent radii plus 0.1 Å, and hollows of different stacking aren't told apart. Wavenumbers are with the slab held still, so by the reduced mass the stretch of a bond to one of its atoms is too low, by up to about half where that atom is much the lighter.", "search": "The learned potential PET-MAD relaxed 112 starts, which were made by bringing the free molecule down onto the face, so a form that lies behind a barrier isn't among them. It then tried 64 changes to the lowest. Another learned potential relaxed 144 more starts. DFT relaxed 5 of the proposed structures.", "known_errors": ["Against 9 binding energies of H, O and small molecules on Ru, Rh and Ir, derived from measurements, the mean absolute error was 0.33 eV (29% of the mean size) in rev-vdW-DF2, 0.49 (43%) in r²SCAN+rVV10, 0.33 (29%) in optB88-vdW and 0.29 (25%) in RPBE. In rev-vdW-DF2, all of them were too strong. RPBE's error is mostly that of NH₃ and two alkanes, which it binds too weakly or not at all. In rev-vdW-DF2, 7 differences between them of over 0.2 eV (0.61 on average) were 25% off, and 100% had the right sign. So rev-vdW-DF2 missed our pass mark (0.2 eV and 25%, with differences under 50% off and 85% right in sign). Trends between faces are barely tested. No measured case had a halogen, a precursor or a large ligand, or was on Mo or a compound.", "A random 75 early fragments were searched again, about three times as hard and from another seed. In rev-vdW-DF2 that found a state over 0.1 eV lower (3% of a mean formation energy) in 6 of them, by at most 0.8 eV. The larger ones among them had had about 50 to 65 starts on PET-MAD, where later ones have 112."], "adsorption_energy_eV": {"reaction": "SiH2F2(g) → SiH2F2*", "rev-vdW-DF2": -0.22, "r²SCAN+rVV10": -0.24, "optB88-vdW": -0.28, "RPBE": 0.09, "range": "0.37 eV, 178% of their mean size (0.06 eV without RPBE)", "signs": "differ, but only by RPBE's"}, "formation_energy_eV": {"reaction": "2 HF(g) + SiH4(g) → SiH2F2* + 2 H2(g)", "rev-vdW-DF2": -2.69, "r²SCAN+rVV10": -2.84, "optB88-vdW": -2.86, "RPBE": -2.13, "range": "0.73 eV, 28% of their mean size (0.17 eV without RPBE)", "signs": "agree"}, "desorption": {"about": "Whole, by detailed balance with an ideal gas, assuming that every collision sticks with no barrier, on 15 sites a nm². It may react sooner. The adsorbate's atoms vibrate harmonically on a rigid slab, with imaginary modes and those under 50 cm⁻¹ raised to that, which understates the entropy of what is loosely bound.", "°C": [200, 300, 400], "rev-vdW-DF2_zero_point_change_on_adsorbing_eV": 0.02, "free_energy_of_adsorption_at_10_Pa_eV": {"rev-vdW-DF2": [0.87, 1.08, 1.29], "r²SCAN+rVV10": [0.85, 1.06, 1.27], "optB88-vdW": [0.81, 1.02, 1.23]}, "log10_rate_constant_per_s": {"rev-vdW-DF2": [13.2, 13.5, 13.6], "r²SCAN+rVV10": [13.0, 13.3, 13.4], "optB88-vdW": [12.6, 12.9, 13.1], "range": [0.6, 0.6, 0.5]}, "unbound_at_this_structure_or_too_weakly_bound_for_a_rate_in": ["RPBE"]}, "in_rev-vdW-DF2": {"bonded": "no bond to the slab", "bonds_to_the_slab_Å": "none, and the nearest contact is 3.46 Å", "own_bonds_Å": {"F1–Si2": 1.6, "Si2–H3": 1.48, "Si2–H4": 1.48, "Si2–F5": 1.6}, "bader_charge_e": -0.05, "bader_charges_e": {"F1": -0.85, "Si2": 2.99, "H3": -0.66, "H4": -0.66, "F5": -0.86}, "work_function_eV": {"clean": 4.74, "with_it": 5.04}, "largest_move_of_a_slab_atom_Å": 0.01, "wavenumbers_cm-1": "16 23 38 43 51 90 306 683 716 819 853 925 933 2201 2215", "structure_Å": "F1 0.00 0.00 4.98; Si2 -0.09 0.05 3.39; H3 -0.19 -1.34 2.88; H4 1.06 0.83 2.88; F5 -1.44 0.83 3.01"}, "run_times": ["a search for a fragment's poses with the learned potential PET-MAD (113 atoms): 607 s on 16 vCPUs (AMD EPYC).", "relaxations with a learned potential, and not DFT (113 atoms): 15 s on one shared H100.", "rev-vdW-DF2 relaxation of a slab, 6 runs (108 to 113 atoms): 33 to 157 s each on 16 vCPUs (AMD EPYC, Intel Xeon).", "rev-vdW-DF2 single point on a slab, with a search for lower electronic states, 3 runs (108 to 113 atoms): 26 to 335 s each on 16 vCPUs (AMD EPYC).", "r²SCAN+rVV10 single point on a slab, with a search for lower electronic states, 2 runs (108 to 113 atoms): 154 to 319 s each on 16 vCPUs (AMD EPYC, Intel Xeon).", "optB88-vdW single point on a slab, with a search for lower electronic states, 2 runs (108 to 113 atoms): 47 to 168 s each on 16 vCPUs (AMD EPYC, Intel Xeon).", "RPBE single point on a slab, with a search for lower electronic states, 2 runs (108 to 113 atoms): 34 to 122 s each on 16 vCPUs (AMD EPYC, Intel Xeon).", "rev-vdW-DF2 force constants of an adsorbate by finite differences in the DFT code (113 atoms): 841 s on 16 vCPUs (AMD EPYC)."]}